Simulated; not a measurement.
{"formula": "Y6GeSb3Se2", "space_group": "C2/m", "property": "orbital make-up of the electronic states", "method": {"name": "r²SCAN+rVV10, with Löwdin's projections of the states", "program": "our DFT code", "known_error": "In our tests on 61 crystals, our DFT code and VASP agreed within 0.05 eV on a centre and 1 point on a share nine times in ten, but another choice of orbitals often changes a share by 10 to 60% of itself, and typically moves a centre by 0.1 eV, or by 0.3 for an early metal's d and 0.7 for a metal's p."}, "notes": ["Our DFT code projects the states on free atoms' orbitals, made orthogonal by Löwdin's method, and our own script averages over energy, so counts and shares are approximate.", "A shell's centre is the mean energy of the middle 80% of its filled states, over all its element's atoms, and its marks are the means around their 10% and 90% points. Its count includes its share of the bonds, so a formally empty shell has one too.", "Energies are from the Fermi level, and states are counted down to −17 eV. A shell may have gaps between its marks, so its centre is a mean and needn't be a level. Weight in a distant band can pull a mark far out, and the centre too.", "Densities of states are of both spins, and are converged to about 5%, except beside narrow peaks and in dips. Those at the Fermi level are averaged over about 0.1 eV, so beside a steep edge they take in its tail.", "The rest of the states lies in shells that aren't named, such as most elements' outer s, or in no orbital, as between the atoms. Most metals' empty p shells aren't projected on, so their neighbours' counts and shares take in part of that weight.", "The d shell of Y is wide enough to take in part of the neighbours' states, so its weight in the filled states and at the Fermi level can be too high.", "These states are calculated without spin–orbit coupling, which would split Sb 5p and Se 4p."], "structure": {"cell": {"a": 7.335, "b": 12.709, "c": 7.347, "beta": 109.37}, "sites": [["Y", "4i", 0.2444, 0, 0.7604], ["Y", "8j", 0.2415, 0.1622, 0.2373], ["Ge", "2a", 0, 0, 0], ["Sb", "2d", 0, 0.5, 0.5], ["Sb", "4h", 0, 0.1702, 0.5], ["Se", "4g", 0, 0.3343, 0]], "relaxed_in": "r²SCAN+rVV10", "starting_structure": "a calculated one from the Alexandria database"}, "values": {"filled_shells": {"Y 4d": {"electrons_per_atom": 2.0, "centre_eV": -3.1, "lower_mark_eV": null, "upper_mark_eV": -1.0}, "Ge 4s": {"electrons_per_atom": 1.4, "centre_eV": -8.36, "lower_mark_eV": -8.4, "upper_mark_eV": -7.4}, "Ge 4p": {"electrons_per_atom": 3.3, "centre_eV": -1.93, "lower_mark_eV": -3.5, "upper_mark_eV": -1.2}, "Sb 5s": {"electrons_per_atom": 1.5, "centre_eV": -9.59, "lower_mark_eV": -10.1, "upper_mark_eV": -8.7}, "Sb 5p": {"electrons_per_atom": 3.9, "centre_eV": -2.65, "lower_mark_eV": -4.1, "upper_mark_eV": -1.5}, "Se 4p": {"electrons_per_atom": 4.7, "centre_eV": -4.64, "lower_mark_eV": -5.3, "upper_mark_eV": -3.2}}, "states_at_the_fermi_level_per_eV_per_atom": 0.19, "mean_states_per_eV_per_atom_in_ranges_from_the_fermi_level": {"−1.5 to 0 eV": 0.25, "−0.3 to 0 eV": 0.15, "0 to 0.3 eV": 0.23, "0 to 1.5 eV": 0.43}, "shares_at_the_fermi_level_percent": {"Y 4d": 79, "Sb 5p": 9, "Ge 4p": 4, "Se 4p": 3, "the rest": 5}, "states_at_the_fermi_level_per_eV_per_atom_of_its_element": {"Y 4d": 0.29, "Ge 4s": 0.002, "Ge 4p": 0.084, "Sb 5s": 0.001, "Sb 5p": 0.067, "Se 4p": 0.036}}, "ground_state": {"method": "r²SCAN+rVV10", "program": "our DFT code", "energy_above_hull_meV_per_atom": 15, "magnetic_order": "none"}, "repeats": [{"of": "the analysis of the shells", "report": ["Where the record gives no value, any figure that this repeat has for it isn't a value either.", "Our own script projected VASP's r²SCAN+rVV10 states of our DFT code's structure on free atoms' orbitals, made orthogonal by Löwdin's method, so counts and shares are approximate.", "Filled states per atom, of the shells that this analysis covers, with their centre, and in brackets their mean energies around the 10% and the 90% mark: Y 4d, 2.0 electrons at −3.14 eV (−8.33 to −1.03); Ge 4s, 1.3 electrons at −8.37 eV (−8.44 to −7.19); Ge 4p, 3.2 electrons at −1.92 eV (−3.38 to −1.17); Sb 5s, 1.5 electrons at −9.60 eV (−10.07 to −8.47); Sb 5p, 3.8 electrons at −2.63 eV (−4.01 to −1.46); Se 4p, 4.6 electrons at −4.63 eV (−5.30 to −3.15).", "Energies are from the Fermi level, and states are counted down to −17 eV. A shell may have gaps between its marks, and a little weight in a distant band can pull either one far out. The d shell of Y is wide enough to take in part of its neighbours' states, so its count can be too high."]}, {"of": "the analysis of the Fermi level", "report": ["Where the record gives no value, any figure that this repeat has for it isn't a value either.", "Our own script projected VASP's r²SCAN+rVV10 states of our DFT code's structure on free atoms' orbitals, made orthogonal by Löwdin's method, so counts and shares are approximate.", "States at the Fermi level, per eV and per atom of each element: Y 4d 0.297, Ge 4s 0.002, Ge 4p 0.083, Sb 5s 0.001, Sb 5p 0.067 and Se 4p 0.036. So the states there are 78% Y 4d, 4% Ge 4p, 9% Sb 5p, 3% Se 4p and 6% in other orbitals. The d shell of Y is wide enough to take in part of its neighbours' states, so its share can be too high.", "All the states, of both spins, per eV and atom: 0.190 at the Fermi level. Below it they average 0.154 over 0.3 eV and 0.245 over 1.5 eV, and above it 0.230 and 0.426.", "Within 1.5 eV of the Fermi level, and averaged over about 0.1 eV, that density is highest (0.68) at +1.45 eV. It is lowest (0.11) at −0.60 eV."]}], "notes_on_the_results": {"notes": ["Part of Y 4d lies far down, among the s bands, which pull its lower mark down to −8.3 eV, so that isn't given as a value.", "Within 1.5 eV of the Fermi level the density of states, per eV and atom and averaged over about 0.1 eV, is highest (0.68) at +1.45 eV. Within 1.5 eV of the Fermi level it is lowest (0.11) at −0.60 eV."]}, "run_times": {"this_property": ["Our DFT code, r²SCAN+rVV10 single point with density of states (12 atoms, 180 k-points, 1,210-point k-mesh for the density of states): 63 s on 16 vCPUs (AMD EPYC)."]}}